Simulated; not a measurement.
{"formula": "Sc3MgN", "space_group": "Cm", "property": "Bader charges", "method": {"name": "r²SCAN, with Bader's analysis of the density", "program": "our DFT code", "known_error": "In our tests on over 100 crystals, our DFT code's and VASP's mean charges of an element differed by 0.01 e in the median, and by about 0.3 e at most, in perchlorates, where our DFT code's match a calculation with all the electrons."}, "notes": ["Sites are numbered by element in the order of the structure's list, and are given only where an element's atoms differ by 0.05 e or more.", "A Bader charge is not an oxidation state: in a salt it's usually smaller, and in an alloy it also counts how the atoms share the space.", "Our own script averages the atoms' charges, and gives any maximum of the density on a bond between two like atoms of a non-metal or metalloid to those atoms."], "caution": "Some of these results are doubtful; see the notes after them.", "structure": {"cell": {"a": 21.278, "b": 3.22, "c": 5.574, "beta": 94.37}, "sites": [["Sc", "2a", 0, 0, 0], ["Sc", "2a", 0.1145, 0, 0.6966], ["Sc", "2a", 0.2475, 0, 0.403], ["Sc", "2a", 0.3687, 0, 0.0987], ["Sc", "2a", 0.4984, 0, 0.4958], ["Sc", "2a", 0.6146, 0, 0.2009], ["Mg", "2a", 0.7428, 0, 0.9084], ["Mg", "2a", 0.8722, 0, 0.6037], ["N", "2a", 0.0579, 0, 0.3502], ["N", "2a", 0.5595, 0, 0.8482]], "relaxed_in": "r²SCAN", "starting_structure": "a calculated one from the Alexandria database"}, "values": {"mean_charges_e": null}, "ground_state": {"method": "r²SCAN", "program": "our DFT code", "energy_above_hull_meV_per_atom": 62, "magnetic_order": "ferrimagnetic", "kind_of_order_is_decided_in_this_method": false}, "notes_on_the_results": {"notes": ["A run for this analysis departs from the ground state's: a moment differs by 0.91 μB. So one of the two isn't converged, or they are in different states. For that reason its figures, which follow, don't count as the crystal's values.", "Bader charges, in e, as each element's mean: Sc +0.92, Mg −0.66 and N −2.06.", "The density has maxima away from the nuclei, whose 0.03 electrons per formula unit belong to no atom.", "Where an element's atoms differ, their charges by site are: Sc1 +1.32, Sc2 +1.46, Sc3 +0.39 to +0.46, Sc4 −0.37 to +0.29, Sc5 +1.38, Sc6 +0.97, Mg1 −0.81 and Mg2 −0.52.", "The atoms' regions have mean volumes, in Å³, of: Sc 17.5, Mg 27.4 and N 15.0.", "The remaining notes are on the crystal's structure and ground state.", "The crystal lies 62 meV per atom above another structure of this formula, one from Alexandria in space group Pm-3m.", "The magnetic order is undecided, since the lowest states are too close to rank with confidence. DFT often gives a metal weak moments that the real one lacks, so this one's may not be real."]}, "run_times": {"this_property": ["Our DFT code, r²SCAN single point with Bader charges (20 atoms, 256 k-points, spin-polarised): 26 min on 32 vCPUs (AMD EPYC)."]}}